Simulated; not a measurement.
{"formula": "Rh2SnAs", "space_group": "P2_1/m", "property": "Bader charges", "method": {"name": "r²SCAN, with Bader's analysis of the density", "program": "our DFT code", "known_error": "In our tests on over 100 crystals, our DFT code's and VASP's mean charges of an element differed by 0.01 e in the median, and by about 0.3 e at most, in perchlorates, where our DFT code's match a calculation with all the electrons."}, "notes": ["A Bader charge is not an oxidation state: in a salt it's usually smaller, and in an alloy it also counts how the atoms share the space.", "Our own script averages the atoms' charges, and gives any maximum of the density on a bond between two like atoms of a non-metal or metalloid to those atoms.", "Electrons between the atoms, as in an electride, count as an atom's unless the density has a maximum there.", "The values leave out spin–orbit coupling."], "structure": {"cell": {"a": 5.66, "b": 3.723, "c": 6.484, "beta": 90.1}, "sites": [["Rh", "2e", 0.002, 0.25, 0.2377], ["Rh", "2e", 0.494, 0.25, 0.3157], ["Sn", "2e", 0.2985, 0.25, 0.9205], ["As", "2e", 0.7933, 0.25, 0.5843]], "relaxed_in": "r²SCAN", "starting_structure": "a calculated one from the Open Quantum Materials Database"}, "values": {"mean_charges_e": {"Rh": -0.37, "Sn": 0.61, "As": 0.13}, "mean_basin_volumes_Å3": {"Rh": 17.1, "Sn": 18.3, "As": 15.8}}, "ground_state": {"method": "r²SCAN", "program": "our DFT code", "energy_above_hull_meV_per_atom": 31, "magnetic_order": "none"}, "notes_on_the_results": {"notes": ["The remaining notes are on the crystal's structure and ground state.", "The crystal lies 31 meV per atom above another structure of this formula, one from Alexandria in space group P2_1/c."]}, "run_times": {"this_property": ["Our DFT code, r²SCAN single point with Bader charges (8 atoms, 660 k-points): 16 s on 16 vCPUs (AMD EPYC)."]}}